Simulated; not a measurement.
{"formula": "Ba6P3N", "space_group": "R-3", "property": "electric field gradients and quadrupole couplings", "method": {"name": "r²SCAN+rVV10", "program": "dft", "known_error": "In our tests on 74 crystals, 83 quadrupole couplings of various elements lay typically 10% from the measured ones, and within 25% four times in five, though small ones can be far off."}, "notes": ["The gradients are for atoms at rest. Vzz is the tensor's principal value of largest size. A coupling is the size of eQVzz/h, for the isotope's tabulated quadrupole moment Q (Stone, IAEA, INDC(NDS)-0833, 2021). A site's number counts its element's sites in the structure's order."], "caution": "Some of these results are doubtful; see the notes after them.", "values": {"sites": {"Ba1": {"Vzz_1e21_V_per_m2": -10.6, "asymmetry": 0.66, "isotope": "137Ba", "quadrupole_coupling_size_MHz": 60.7, "highest_NQR_line_MHz": 32.5}, "Ba2": {"Vzz_1e21_V_per_m2": 18.1, "asymmetry": 0.91, "isotope": "137Ba", "quadrupole_coupling_size_MHz": 103, "highest_NQR_line_MHz": 58.3}, "P": {"Vzz_1e21_V_per_m2": 1.49, "asymmetry": 0.64}, "N1": {"Vzz_1e21_V_per_m2": -0.057, "asymmetry": 0.0, "Vzz_axis": "along c", "isotope": "14N", "quadrupole_coupling_size_MHz": 0.028, "highest_NQR_line_MHz": 0.021}, "N2": {"Vzz_1e21_V_per_m2": 1.37, "asymmetry": 0.0, "Vzz_axis": "along c", "isotope": "14N", "quadrupole_coupling_size_MHz": 0.677, "highest_NQR_line_MHz": 0.508}}}, "structure": {"cell": {"a": 13.417, "c": 13.968}, "sites": [["Ba", "18f", 0.0356, 0.1983, 0.3981], ["Ba", "18f", 0.0354, 0.1927, 0.902], ["P", "18f", 0.0531, 0.2714, 0.1773], ["N", "3a", 0, 0, 0], ["N", "3b", 0, 0, 0.5]], "relaxed_in": "r²SCAN+rVV10", "starting_structure": "a calculated one from the Alexandria database"}, "ground_state": {"method": "r²SCAN+rVV10", "program": "dft", "energy_above_hull_meV_per_atom": 70, "magnetic_order": "none"}, "notes_on_the_results": {"notes": ["By Löwdin's projections, N1's p orbital along the axis of Vzz holds 1.40 electrons, and the two across it 1.37 each on average; N2's p orbital along the axis of Vzz holds 1.38 electrons, and the two across it 1.41 each on average. These counts move charge from anions to cations, so they compare only between sites with like neighbours, and to about 0.03 electron. In our tests an imbalance of under 0.2 electron followed the gradient poorly.", "Where the asymmetry is near 1, Vzz's sign and axis say little.", "The remaining notes are on the crystal's structure and ground state.", "At its size, the gap in r²SCAN+rVV10 is typically 20 to 40% too narrow, by our tests, and can be under half the real one."]}, "run_times": {"this_property": ["r²SCAN+rVV10 single point with electric field gradients (20 atoms, 54 k-points): 16 s on 16 vCPUs (AMD EPYC).", "r²SCAN+rVV10 single point (20 atoms, 54 k-points): 19 s on 16 vCPUs (AMD EPYC).", "Together these used 9.3 vCPU-minutes."]}}